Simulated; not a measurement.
{"formula": "Na2Se2O7", "space_group": "P-1", "property": "Bader charges", "method": {"name": "r²SCAN, with Bader's analysis of the density", "program": "our DFT code", "known_error": "In our tests on over 100 crystals, our DFT code's and VASP's mean charges of an element differed by 0.01 e in the median, and by about 0.3 e at most, in perchlorates, where our DFT code's match a calculation with all the electrons."}, "notes": ["Sites are numbered by element in the order of the structure's list, and are given only where an element's atoms differ by 0.05 e or more.", "A Bader charge is not an oxidation state: in a salt it's usually smaller, and in an alloy it also counts how the atoms share the space.", "Our own script averages the atoms' charges, and gives any maximum of the density on a bond between two like atoms of a non-metal or metalloid to those atoms.", "The remaining notes are on the crystal's structure and ground state.", "The gap in r²SCAN is typically 20 to 30% too narrow, by our tests."], "caution": "The crystal's structure or ground state is in some doubt; see the notes after the results.", "structure": {"cell": {"a": 6.974, "b": 6.96, "c": 7.053, "alpha": 82.28, "beta": 65.88, "gamma": 81.57}, "sites": [["Na", "2i", 0.2305, 0.3517, 0.3974], ["Na", "2i", 0.2449, 0.9293, 0.7653], ["Se", "2i", 0.2516, 0.8615, 0.2802], ["Se", "2i", 0.3058, 0.4033, 0.8627], ["O", "2i", 0.1468, 0.4239, 0.1019], ["O", "2i", 0.1329, 0.6904, 0.4489], ["O", "2i", 0.132, 0.9701, 0.1352], ["O", "2i", 0.2452, 0.2727, 0.7267], ["O", "2i", 0.3337, 0.0085, 0.3861], ["O", "2i", 0.4056, 0.6016, 0.7363], ["O", "2i", 0.4785, 0.7477, 0.0873]], "relaxed_in": "r²SCAN", "starting_structure": "a calculated one from the Materials Project"}, "values": {"mean_charges_e": {"Na": 0.91, "Se": 2.92, "O": -1.09}, "charges_of_unlike_sites_e": {"O1": -1.06, "O2": -1.11, "O3": -1.1, "O4": -1.09, "O5": -1.13, "O6": -1.11, "O7": -1.05}, "mean_basin_volumes_Å3": {"Na": 8.7, "Se": 8.6, "O": 17.1}}, "ground_state": {"method": "r²SCAN", "program": "our DFT code", "energy_above_hull_meV_per_atom": 0, "magnetic_order": "none"}, "notes_on_the_results": {"notes": ["The remaining notes are on the crystal's structure and ground state.", "Learned potentials relaxed some other structures of this formula and put them higher, and DFT didn't calculate them, so one may still be lower."]}, "run_times": {"this_property": ["Our DFT code, r²SCAN single point with Bader charges (22 atoms, 140 k-points): 23 s on 16 vCPUs (AMD EPYC)."]}}